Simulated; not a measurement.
{"series": "The ions of Co(allyl)(CO)ₙ, in the gas", "what_changes": "the number of CO ligands, n", "about": "These values are gathered from the members' own records, and the series may have further members that aren't given here. A pair of members is compared in the methods that have both. The methods disagree on it if two put it in opposite orders, each by more than any stated margin, and it's otherwise too close to tell if one is within that margin. Signs are counted likewise. A percentage is null where the mean size is within the margin. Agreement between methods doesn't show that they're right.", "quantities": [{"quantity": "the vertical ionisation energy, in eV", "methods_and_checks": ["Single points in PySCF, in a triple-zeta basis with diffuse functions (quadruple zeta for CCSD(T)), on ωB97X-D3(BJ) structures, with a shared spin–orbit shift and, unless the value is vertical, zero-point energy. A member may never have been made. The check that follows covers only the members that are marked as within it. On 24 measured vertical ionisation energies of transition metals' compounds (d⁰ and d¹⁰ halides and oxides, metallocenes and two carbonyls), ωB97M-V is off by a mean of 0.22 eV (2.3%), which passes the limit of 5% that was set beforehand, as do its trends."], "members": [{"member": "Co(allyl)", "note": "In ωB97M-V, Co(allyl)⁺ at the neutral's structure is a mixture of spins (⟨S²⟩ is 1.21, against 0.75 for a pure doublet), and no energy is corrected for that.", "ωB97M-V": 6.72, "PBE0-D3(BJ)": 6.69, "r²SCAN-D4": 6.65, "B2GP-PLYP-D3(BJ)": 6.8, "CCSD(T)": 6.68}, {"member": "Co(allyl)(CO)", "note": "In ωB97M-V, Co(allyl)(CO)⁺ at the neutral's structure is a mixture of spins (⟨S²⟩ is 1.19, against 0.75 for a pure doublet), and no energy is corrected for that.", "ωB97M-V": 6.99, "PBE0-D3(BJ)": 7.08, "r²SCAN-D4": 7.15, "B2GP-PLYP-D3(BJ)": 7.22, "CCSD(T)": 7.08}, {"member": "Co(allyl)(CO)2", "note": "ωB97M-V is 0.52 eV from CCSD(T) for this value, so the main value is unsure. CCSD(T) is unsure, since its triples move it by 0.66 eV for this value. Its own record has more doubts.", "ωB97M-V": 6.86, "PBE0-D3(BJ)": 6.95, "r²SCAN-D4": 7.27, "B2GP-PLYP-D3(BJ)": 7.96, "CCSD(T)": 7.38}, {"member": "Co(allyl)(CO)3", "note": "The double hybrid lies 1.18 eV outside the other functionals' range for this value. Either side may be wrong, as where one determinant describes a species badly. In the reference determinant of B2GP-PLYP-D3(BJ), Co(allyl)(CO)3⁺ at the neutral's structure is a mixture of spins (⟨S²⟩ is 1.10, against 0.75 for a pure doublet), which makes B2GP-PLYP-D3(BJ) less sure.", "ωB97M-V": 7.48, "PBE0-D3(BJ)": 7.6, "r²SCAN-D4": 7.91, "B2GP-PLYP-D3(BJ)": 9.09}], "agreement": {"all methods": {"on_each_member's_sign": {"agree": 4, "disagree": 0}, "on_each_pair's_order": {"agree": 5, "disagree": 1}}, "PBE0-D3(BJ) against ωB97M-V": {"on_each_member's_sign": {"agree": 4, "disagree": 0}, "on_each_pair's_order": {"agree": 6, "disagree": 0}, "mean_difference": 0.0675, "mean_absolute_difference_as_percent_of_the_mean_size": 1.2, "mean_absolute_difference_in_changes_between_members_as_percent_of_their_mean_size": 18.7}, "r²SCAN-D4 against ωB97M-V": {"on_each_member's_sign": {"agree": 4, "disagree": 0}, "on_each_pair's_order": {"agree": 5, "disagree": 1}, "mean_difference": 0.232, "mean_absolute_difference_as_percent_of_the_mean_size": 3.8, "mean_absolute_difference_in_changes_between_members_as_percent_of_their_mean_size": 72.6}, "B2GP-PLYP-D3(BJ) against ωB97M-V": {"on_each_member's_sign": {"agree": 4, "disagree": 0}, "on_each_pair's_order": {"agree": 5, "disagree": 1}, "mean_difference": 0.755, "mean_absolute_difference_as_percent_of_the_mean_size": 10.8, "mean_absolute_difference_in_changes_between_members_as_percent_of_their_mean_size": 226.6}, "CCSD(T) against ωB97M-V": {"on_each_member's_sign": {"agree": 3, "disagree": 0}, "on_each_pair's_order": {"agree": 2, "disagree": 1}, "mean_difference": 0.19, "mean_absolute_difference_as_percent_of_the_mean_size": 3.2, "mean_absolute_difference_in_changes_between_members_as_percent_of_their_mean_size": 207.4}}}, {"quantity": "the adiabatic ionisation energy, in eV", "methods_and_checks": ["Single points in PySCF, in a triple-zeta basis with diffuse functions (quadruple zeta for CCSD(T)), on ωB97X-D3(BJ) structures, with a shared spin–orbit shift and, unless the value is vertical, zero-point energy. A member may never have been made. Each ion has the lowest form that any start reached. Other isomers weren't searched for, and may lie lower. The check that follows covers only the members that are marked as within it. On 23 measured adiabatic ionisation energies of transition metals' compounds (small oxides, carbonyls, Cp compounds and three monofluorides), ωB97M-V is off by a mean of 0.22 eV (2.9%), which passes the limit of 5% that was set beforehand, as do its trends."], "members": [{"member": "Co(allyl)", "note": "In ωB97M-V, Co(allyl)⁺ is a mixture of spins (⟨S²⟩ is 1.15, against 0.75 for a pure doublet), and no energy is corrected for that.", "ωB97M-V": 6.6, "PBE0-D3(BJ)": 6.59, "r²SCAN-D4": 6.54, "B2GP-PLYP-D3(BJ)": 6.71, "CCSD(T)": 6.55}, {"member": "Co(allyl)(CO)", "note": "In ωB97M-V, Co(allyl)(CO)⁺ is a mixture of spins (⟨S²⟩ is 0.99, against 0.75 for a pure doublet), and no energy is corrected for that.", "ωB97M-V": 6.77, "PBE0-D3(BJ)": 6.92, "r²SCAN-D4": 7.02, "B2GP-PLYP-D3(BJ)": 7.09, "CCSD(T)": 6.85}, {"member": "Co(allyl)(CO)2", "note": "ωB97M-V is 0.67 eV from CCSD(T) for this value, so the main value is unsure. CCSD(T) is unsure, since its triples move it by 0.82 eV for this value. Its own record has more doubts.", "ωB97M-V": 6.57, "PBE0-D3(BJ)": 6.78, "r²SCAN-D4": 7.21, "B2GP-PLYP-D3(BJ)": 8.01, "CCSD(T)": 7.24}, {"member": "Co(allyl)(CO)3", "note": "The double hybrid lies 1.23 eV outside the other functionals' range for this value. Either side may be wrong, as where one determinant describes a species badly. In the reference determinant of B2GP-PLYP-D3(BJ), Co(allyl)(CO)3⁺ is a mixture of spins (⟨S²⟩ is 1.20, against 0.75 for a pure doublet), which makes B2GP-PLYP-D3(BJ) less sure.", "ωB97M-V": 6.75, "PBE0-D3(BJ)": 6.99, "r²SCAN-D4": 7.49, "B2GP-PLYP-D3(BJ)": 8.72}], "agreement": {"all methods": {"on_each_member's_sign": {"agree": 4, "disagree": 0}, "on_each_pair's_order": {"agree": 3, "disagree": 1, "too_close_to_tell": 2}}, "PBE0-D3(BJ) against ωB97M-V": {"on_each_member's_sign": {"agree": 4, "disagree": 0}, "on_each_pair's_order": {"agree": 4, "disagree": 0, "too_close_to_tell": 2}, "mean_difference": 0.148, "mean_absolute_difference_as_percent_of_the_mean_size": 2.3, "mean_absolute_difference_in_changes_between_members_as_percent_of_their_mean_size": 108.0}, "r²SCAN-D4 against ωB97M-V": {"on_each_member's_sign": {"agree": 4, "disagree": 0}, "on_each_pair's_order": {"agree": 3, "disagree": 1, "too_close_to_tell": 2}, "mean_difference": 0.393, "mean_absolute_difference_as_percent_of_the_mean_size": 6.3, "mean_absolute_difference_in_changes_between_members_as_percent_of_their_mean_size": 372.0}, "B2GP-PLYP-D3(BJ) against ωB97M-V": {"on_each_member's_sign": {"agree": 4, "disagree": 0}, "on_each_pair's_order": {"agree": 3, "disagree": 1, "too_close_to_tell": 2}, "mean_difference": 0.96, "mean_absolute_difference_as_percent_of_the_mean_size": 14.4, "mean_absolute_difference_in_changes_between_members_as_percent_of_their_mean_size": 893.3}, "CCSD(T) against ωB97M-V": {"on_each_member's_sign": {"agree": 3, "disagree": 0}, "on_each_pair's_order": {"agree": 1, "disagree": 1, "too_close_to_tell": 1}, "mean_difference": 0.233, "mean_absolute_difference_as_percent_of_the_mean_size": 4.0, "mean_absolute_difference_in_changes_between_members_as_percent_of_their_mean_size": 360.0}}}, {"quantity": "the adiabatic electron affinity, in eV", "methods_and_checks": ["Single points in PySCF, in a triple-zeta basis with diffuse functions (quadruple zeta for CCSD(T)), on ωB97X-D3(BJ) structures, with a shared spin–orbit shift and, unless the value is vertical, zero-point energy. A member may never have been made. Each ion has the lowest form that any start reached. Other isomers weren't searched for, and may lie lower. The check that follows covers only the members that are marked as within it. On 36 measured adiabatic electron affinities of transition metals' compounds (mostly oxides and carbonyls, with only two halides), ωB97M-V is off by a mean of 0.20 eV (9.8%), which passes the limit of 12% that was set beforehand, as do its trends."], "members": [{"member": "Co(allyl)", "note": "The methods disagree on the spin of Co(allyl)⁻: the doublet is lower in B2GP-PLYP-D3(BJ), by up to 0.48 eV. The relaxed Co(allyl)⁻ is taken as the quartet in every method. In B2GP-PLYP-D3(BJ) the vertical affinity is above the adiabatic one, by up to 0.29 eV in electronic energy, which a method's own lowest structures and states couldn't give. These are single points on ωB97X-D3(BJ)'s, so at least one of the two values is poor there. Its own record has more doubts.", "ωB97M-V": 0.64, "PBE0-D3(BJ)": 0.78, "r²SCAN-D4": 0.91, "CCSD(T)": 0.78}, {"member": "Co(allyl)(CO)", "note": "In the reference determinant of CCSD(T), Co(allyl)(CO)⁻ is a mixture of spins (⟨S²⟩ is 1.27, against 0.75 for a pure doublet), which makes CCSD(T) and B2GP-PLYP-D3(BJ) less sure.", "ωB97M-V": 0.98, "PBE0-D3(BJ)": 0.99, "r²SCAN-D4": 1.25, "B2GP-PLYP-D3(BJ)": 0.76, "CCSD(T)": 1.28}, {"member": "Co(allyl)(CO)2", "note": "The double hybrid lies 1.39 eV outside the other functionals' range for this value. Either side may be wrong, as where one determinant describes a species badly. In B2GP-PLYP-D3(BJ) the vertical affinity is above the adiabatic one, by up to 0.56 eV in electronic energy, which a method's own lowest structures and states couldn't give. These are single points on ωB97X-D3(BJ)'s, so at least one of the two values is poor there. Its own record has more doubts.", "ωB97M-V": 0.8, "PBE0-D3(BJ)": 0.91, "r²SCAN-D4": 1.06, "B2GP-PLYP-D3(BJ)": -0.6, "CCSD(T)": 0.7}, {"member": "Co(allyl)(CO)3", "note": "Co(allyl)(CO)3⁻ has 1 stretched or broken Co–C bond (2.97 Å). So this value isn't comparable with an intact ion's. The double hybrid lies 1.65 eV outside the other functionals' range for this value. Either side may be wrong, as where one determinant describes a species badly. In the reference determinant of B2GP-PLYP-D3(BJ), Co(allyl)(CO)3⁻ is a mixture of spins (⟨S²⟩ is 1.60, against 0.75 for a pure doublet), which makes B2GP-PLYP-D3(BJ) less sure.", "ωB97M-V": 0.65, "PBE0-D3(BJ)": 0.86, "r²SCAN-D4": 0.98, "B2GP-PLYP-D3(BJ)": -1.0}]}, {"quantity": "the peak of the total cross section for ionisation by electrons, in Å²", "methods_and_checks": ["The binary-encounter-Bethe (BEB) model, on PySCF's Hartree–Fock orbitals with its threshold moved to DFT's ionisation energy, or on G₀W₀'s levels from ωB97X-D3(BJ). Both have core potentials beyond Ne. On 1 measured peak cross section of a transition metal's compound, BEB on Hartree–Fock's levels is off by 0.30 Å² (2.0%), but that is too few to judge."], "members": [{"member": "Co(allyl)", "BEB on Hartree–Fock's levels": 11.3, "BEB on G₀W₀'s levels": 13.7}, {"member": "Co(allyl)(CO)", "note": "Hartree–Fock's electronic state is only partly like DFT's, so the sum on its levels is rougher than usual.", "BEB on Hartree–Fock's levels": 12.7, "BEB on G₀W₀'s levels": 15.5}, {"member": "Co(allyl)(CO)2", "BEB on Hartree–Fock's levels": 15.6, "BEB on G₀W₀'s levels": 18.5}, {"member": "Co(allyl)(CO)3", "BEB on Hartree–Fock's levels": 17.3, "BEB on G₀W₀'s levels": 20.7}], "agreement": {"BEB on G₀W₀'s levels against BEB on Hartree–Fock's levels": {"on_each_member's_sign": {"agree": 4, "disagree": 0}, "on_each_pair's_order": {"agree": 6, "disagree": 0}, "mean_difference": 2.87, "mean_absolute_difference_as_percent_of_the_mean_size": 20.2, "mean_absolute_difference_in_changes_between_members_as_percent_of_their_mean_size": 14.8}}}, {"quantity": "the mean static electronic polarisability, in Å³", "methods_and_checks": ["ωB97M-V without its VV10 term, in PySCF, with all electrons in x2c-TZVPPall and diffuse functions. The polarisability is the electronic part alone, from the dipole in small static fields. The check that follows covers only the members that are marked as within it. On 16 measured polarisabilities (of hydrides, halides, three metallocenes and OsO4), ωB97M-V is off by a mean of 0.31 Å³ (3.6%), which passes the limit of 6% that was set beforehand, as do its trends."], "members": [{"member": "Co(allyl)", "ωB97M-V": 10.4}, {"member": "Co(allyl)(CO)", "ωB97M-V": 12.8}, {"member": "Co(allyl)(CO)2", "ωB97M-V": 14.1}, {"member": "Co(allyl)(CO)3", "ωB97M-V": 16.1}]}]}